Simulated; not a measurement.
{"formula": "CsRb2PdF5", "space_group": "P4/mbm", "property": "electronic permittivity and Born charges", "method": {"name": "HSE06 perturbation theory, with the ions held, on the structure from r²SCAN", "program": "dft", "known_error": "In our tests of HSE06 on 19 crystals without moments, the electronic permittivity was typically 2% from the measured one, and at worst 35% too low."}, "notes": ["The indices and the reflectance, at normal incidence, hold well below the gap and above the vibrations, and the polarisability is by Clausius and Mossotti's relation. A single permittivity is a mean over directions, and the single index and the reflectance follow from the mean electronic permittivity. The principal indices are listed lowest first, and the birefringence is their spread.", "Tensors have x along a and y in the plane of a and b, and a Born tensor is that of the atom at its site's listed position, with a row for each direction of the field. An element's sites are numbered in the structure's order.", "The structure's stability wasn't tested in HSE06.", "The remaining notes are on the crystal's structure and ground state.", "In our tests on compounds of Rh, Ir, Pd, Pt or Au with oxygen or a halogen, the gap in r²SCAN was typically 30 to 50% narrower than HSE06's, which may itself be too wide."], "values": {"electronic_permittivity": 2.28, "refractive_index": 1.51, "principal_refractive_indices": [1.505, 1.505, 1.524], "birefringence": 0.019, "reflectance_below_the_gap": 0.041, "electronic_polarisability_Å3_per_formula_unit": 13.1, "electronic_permittivity_tensor": [[2.27, 0, 0], [0, 2.27, 0], [0, 0, 2.32]], "born_charges_e": [{"site": "Cs", "mean": 1.31, "tensor": [[1.31, -0.04, 0], [0.04, 1.31, 0], [0, 0, 1.29]]}, {"site": "Rb", "mean": 1.28, "tensor": [[1.27, 0.02, 0], [0.02, 1.27, 0], [0, 0, 1.29]]}, {"site": "Pd", "mean": 1.53, "tensor": [[1.19, -1.0, 0], [-1.0, 1.19, 0], [0, 0, 2.21]]}, {"site": "F1", "mean": -1.25, "tensor": [[-1.24, 0.05, 0], [-0.05, -1.24, 0], [0, 0, -1.28]]}, {"site": "F2", "mean": -1.04, "tensor": [[-0.95, -0.22, 0.34], [-0.22, -0.95, 0.34], [0.35, 0.35, -1.2]]}]}, "structure": {"cell": {"a": 7.552, "c": 6.399}, "sites": [["Cs", "2a", 0, 0, 0], ["Rb", "4h", 0.1749, 0.6749, 0.5], ["Pd", "2d", 0, 0.5, 0], ["F", "2b", 0, 0, 0.5], ["F", "8k", 0.3697, 0.8697, 0.2163]], "relaxed_in": "r²SCAN", "starting_structure": "a calculated one from the Materials Project"}, "ground_state": {"method": "r²SCAN", "program": "dft", "energy_above_hull_meV_per_atom": 0, "magnetic_order": "none"}, "run_times": {"this_property": ["HSE06 single point (18 atoms, 3×3×3 k-mesh): 14 s on 16 vCPUs (AMD EPYC).", "HSE06 DFPT permittivity and Born charges with their ground state (18 atoms, 3×3×3 k-mesh, further k-points of its own for the field's response): 45 s on 32 vCPUs (AMD EPYC).", "Together these used 28 vCPU-minutes."]}}